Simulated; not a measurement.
{"formula": "Hf3AuC", "space_group": "Cmcm", "property": "Mössbauer parameters", "of": {"nucleus": "197Au"}, "method": {"name": "r²SCAN", "program": "dft", "known_error": "Those of linear gold(I) were 11 to 38% too small, and those of square-planar gold(III) up to 1.9 mm/s off, most of all where the measured one is near zero."}, "notes": ["Spin–orbit coupling is left out, which can move the gradients at and beside Hf and Au. In our tests it moved some heavy elements' by next to nothing, and Bi's in Bi₂Se₃ by over half.", "The line was fitted to shifts from −1.47 to +2.45 mm/s, so one outside that range may be further off."], "structure": {"cell": {"a": 3.346, "b": 11.616, "c": 8.952}, "sites": [["Hf", "4c", 0, 0.0491, 0.25], ["Hf", "8f", 0, 0.3735, 0.0526], ["Au", "4c", 0, 0.748, 0.25], ["C", "4a", 0, 0, 0]], "relaxed_in": "r²SCAN", "starting_structure": "a calculated one from the Open Quantum Materials Database"}, "values": {"sites": {"Au": {"isomer_shift_mm_per_s": null, "quadrupole_splitting_mm_per_s": 3.63, "Vzz_1e21_V_per_m2": 32.5, "asymmetry": 0.58, "Vzz_axis": "along a"}}}, "ground_state": {"method": "r²SCAN", "program": "dft", "energy_above_hull_meV_per_atom": 0, "magnetic_order": "none"}, "notes_on_the_results": {"notes": ["The parameters are for atoms at rest. Velocities are for the γ ray of 77.3 keV. The splitting has the sign of eQVzz, for the ground level's tabulated quadrupole moment Q of +547 mb (Stone, IAEA, INDC(NDS)-0833, 2021).", "At Au the isomer shift comes out as +6.47 mm/s.", "By Löwdin's projections in the DFT code, Au's d orbitals hold 9.43 electrons, and dxy + dx²−y² − (dxz + dyz)/2 − dz² is −0.05, with z along the axis of Vzz. These counts move charge from anions to cations, so they compare only between sites with like neighbours, and to about 0.03 electron. A positive imbalance makes Vzz more positive, but uneven p orbitals, which aren't counted, often outweigh it.", "The isomer shift is against a source in Pt, from the density at the nucleus by a straight line that is fitted to the measured shifts of 12 sites. It misses those by nearly a fifth of their range, so the shift isn't given as a value."]}, "run_times": {"this_property": ["r²SCAN single point with electric field gradients (10 atoms, 2,304 k-points): 51 s on 16 vCPUs (Intel Xeon).", "r²SCAN single point with electric field gradients on a coarser k-mesh as a check (10 atoms, 1,176 k-points): 2.6 min on 4 vCPUs (Intel Xeon).", "r²SCAN single point (10 atoms, 576 k-points): 55 s on 4 vCPUs (AMD EPYC).", "Together these used 28 vCPU-minutes."]}}